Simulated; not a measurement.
{"property": "core-level binding energies and their shifts (XPS)", "surface": "α-cristobalite SiO₂(101) with 4.9 single silanols per nm²", "species": "WOF4 (tetrafluorooxotungsten), adsorbed whole. Its W is bonded to 1 O of the surface. It accepts 2 hydrogen bonds.", "series": ["Core levels after adsorption of compounds of W on α-cristobalite SiO₂(101) with 4.9 single silanols per nm², changing the ligands", "Core levels after adsorption of WOF4 on the metals, nitrides and oxides that meet in selective deposition, changing the surface"], "slab": "The slab was cut from the bulk crystal, with two sheets of tetrahedra. Its lowest layers are held at the bulk's places, and their cut bonds are capped with H. Its top was annealed with the learned potential PET-MAD-S 1.6, and r²SCAN+rVV10 then chose among several forms. Here its cell has 65 O, 32 Si, 16 H, W and 4 F in all, on 1.63 nm², which makes 0.61 of the added species per nm².", "definition": "A binding energy is the energy that takes one electron out of that atom's core shell, with the other electrons relaxed and the nuclei held, as in the main line of an X-ray photoelectron spectrum (XPS). It counts from the clean face's vacuum level, with the substrate's own lines held where they are on the clean face, as spectra are aligned in practice. A measured spectrum counts from the sample's Fermi level, and so lies several eV lower, so it's the distances between the lines here, the substrate's included, that compare with one. A shift is this line less the other, so that a positive one is a higher binding energy. Its initial-state part is the change in the depth of the shell's Kohn–Sham level without a hole, and its final-state part is the rest, which is negative where the hole is better screened. Satellites, multiplets and vibrations are left out.", "method": "Plane-wave PAW DFT in VASP 6.6.1, in r²SCAN, HSE06 and PBEsol, all on that one structure, with a cutoff of 450 eV, real-space projectors, Gaussian smearing of 0.05 eV, the Γ point, and the Coulomb kernel cut off across the vacuum. The PAW files are O, Si_GW, H, W_sv_GW and F. Each energy is the difference of two self-consistent total energies, with and without the hole (ΔSCF). The hole is spherical and has no spin, and the rest of the core is frozen. The runs have no spin. The electron leaves the slab. Our own classical correction turns the thin slab, with a hole in every cell, into a thick solid with one hole. It treats the hole as a charge in a layered dielectric (after Komsa and Pasquarello, Phys. Rev. Lett. 110, 095505, 2013), whose permittivity is the slab's own answer to a field in r²SCAN. With a hole the bands' fillings are held, with few or no empty bands, so VASP's warnings of too few bands and of their order are expected. The energy is minimised until a step gains under 3 meV, or for at most 16 steps (twice, if those still gain over 30), in PBEsol from the ground state's orbitals, and then in each other functional from the last one's. That aims at the state which grows out of the ground state, though where the hole pulls an empty level down, electrons can drift into it. Charges are Bader's, from critic2, and count the hole's own. They're only a rough guide to a shift, since a hole makes its atom's basin swell, and the border between two atoms of one element moves easily. So a species' gain of Bader electrons overstates what the hole draws from the slab, most of all where its atom is bonded to the surface. A bond here is a distance within about 0.4 Å of the sum of two covalent radii.", "scale": "The calculation gives only differences, so each functional is made to match one measured line of each element, which no shift depends on: W 4f7/2 at 31.4 eV from the Fermi level in tungsten (as given by the X-Ray Data Booklet), with HSE06 made to match r²SCAN on a smaller cell of it; F 1s at 694.31 eV in HF gas (as given by Beach, 1985); O 1s at 539.9 eV in H2O gas (as given by Ozaki et al., 2016); Si 2p3/2 at 107.1 eV in SiH4 gas (our estimate from the 107.3 eV that Ozaki et al., 2016 give for Si 2p, which we take for the doublet's centre).", "known_errors": "Our lab check was on OH, water and small molecules on oxides, half of them on TiO₂. r²SCAN missed 14 measured shifts between two lines of one element in one sample by 0.30 eV on average, or 11% of their mean size (HSE06 by 0.31 eV and PBEsol by 0.29 eV), and by 1.1 at most, and had the right sign in 14 of the 14 of 0.2 eV or more. It missed 4 distances between lines of unlike elements by 0.34 eV on average, or 0.16% (HSE06 by 0.26 eV and PBEsol by 0.53 eV), and by 0.5 at most. That met our own marks. It had no case like this one, with such a species on this sort of substrate, so these values' errors may be larger. A transition metal's own line in a compound is less sure: r²SCAN missed 6 measured shifts of Ti, Cr, Fe and Co between gases by 0.45 eV on average, or 18% (HSE06 by 0.30 eV). The scale of W is set in a metallic crystal, and carries over to other materials less well. On such scales r²SCAN's binding energies of gases were off from measurements by -0.1 to +0.1 eV for Sn, -1.2 to -0.3 eV for Ti, -1.1 to -0.3 eV for Cr, +0.3 to +0.4 eV for Fe and +0.2 to +0.9 eV for Co (at most 0.3%), and no other element was tested. A distance between such a line and another element's has that error too, and shifts between like compounds should be surer. On the molecules by which we chose the PAW files, r²SCAN's shifts differed on average from those of all-electron PySCF, whose whole core relaxes, by 0.07 eV for W (1%; 4 molecules; 0.03 eV in the final-state part alone), 0.03 eV for F (3%; 8 molecules; 0.01 eV in the final-state part alone), 0.03 eV for O (2%; 8 molecules; 0.05 eV in the final-state part alone) and 0.18 eV for Si (7%; 6 molecules; 0.11 eV in the final-state part alone). In tests on a few insulators and semiconductors, a line moved by 0.03 eV on average and 0.16 at most with the holes twice as far apart, at the same coverage (21 holes, in PBEsol); by 0.03 eV on average and 0.10 at most with a thicker slab (9 holes, in PBEsol); by 0.01 eV on average and 0.08 at most with a finer k-mesh (15 holes, in PBEsol); by 0.03 eV on average and 0.13 at most with a cutoff of 600 eV and exact projectors (9 holes, in r²SCAN). Between our thin slabs of one compound, the distance of the substrate's own lines from each other varies by up to about 0.4 eV (0.7 in SrTiO₃). No shift of a surface species from a free molecule was checked against measurements, and such a one also has the error of the face's vacuum level. The lines are for this coverage, and include the field of the species in the other cells. In three PBEsol tests outside metals, a quarter of the coverage moved a line by 0.14 to 0.37 eV, or 14 to 27% of the species' change to the vacuum level. A line also depends on its structure: bonds 0.02 Å shorter moved one molecule's Hf 4f by 0.22 eV.", "substrate": {"about": "Its own lines are of a hole on one atom near the clean slab's middle, which is only 4 Å under its outermost atoms, moved by their initial-state shifts to the mean of that element's atoms there.", "binding_energy_eV": {"Si 2p3/2": {"r²SCAN": 108.64, "HSE06": 108.69, "PBEsol": 108.4}, "O 1s": {"r²SCAN": 537.97, "HSE06": 537.95, "PBEsol": 537.94}}, "electronic_permittivity_in_the_slab's_middle_in_r²SCAN": 2.2, "change_of_the_vacuum_level_from_the_clean_face's_in_r²SCAN_eV": 0.27}, "lines": [{"line": "W 4f7/2", "atom": "W1", "which_is": "W in WOF4, bonded to O and 4 F, and to O of the surface", "atoms_like_it_with_itself": 1, "bond_lengths_ang": {"O": [1.68], "F": [1.85, 1.85, 1.88, 1.88], "surface O": [2.34]}, "height_over_the_clean_face's_outermost_heavy_atom_ang": 2.2, "doubt": "Its energy was slow to settle, probably as electrons drifted into a level that the hole pulls down. So every functional's value may include some or all of that transfer, and a measured line may be split, or lie higher. ", "binding_energy_eV": {"r²SCAN": 43.41, "HSE06": 43.84, "PBEsol": 42.86}, "shifts": [{"from": "free WOF4's W bonded to O and 4 F", "eV": {"r²SCAN": -1.27, "HSE06": -1.25, "PBEsol": -1.28}, "initial-state_part_in_r²SCAN_eV": -0.38, "final-state_part_in_r²SCAN_eV": -0.89}], "in_r²SCAN": {"bader_charge_without_and_with_the_hole_e": [3.19, 3.11], "species'_gain_of_bader_electrons_with_the_hole": 0.17, "correction_for_the_hole's_images_already_included_eV": 2.29}}, {"line": "F 1s", "atom": "F2", "which_is": "F in WOF4, bonded to W", "atoms_like_it_with_itself": 4, "bond_lengths_ang": {"W": [1.88]}, "hydrogen_bonds": ["accepted from O, 2.01 Å from the H"], "height_over_the_clean_face's_outermost_heavy_atom_ang": 1.2, "binding_energy_eV": {"r²SCAN": 691.93, "HSE06": 691.93, "PBEsol": 691.88}, "shifts": [{"from": "free WOF4's F bonded to W", "eV": {"r²SCAN": -1.21, "HSE06": -1.23, "PBEsol": -1.25}, "initial-state_part_in_r²SCAN_eV": -0.42, "final-state_part_in_r²SCAN_eV": -0.79}], "in_r²SCAN": {"bader_charge_without_and_with_the_hole_e": [-0.65, 0.04], "species'_gain_of_bader_electrons_with_the_hole": 0.07, "range_of_the_like_atoms'_initial-state_shifts_from_this_one_eV": [-0.03, 0.02], "correction_for_the_hole's_images_already_included_eV": 2.24}}, {"line": "O 1s", "atom": "O3", "which_is": "O in WOF4, bonded to W", "atoms_like_it_with_itself": 1, "bond_lengths_ang": {"W": [1.68]}, "height_over_the_clean_face's_outermost_heavy_atom_ang": 3.8, "binding_energy_eV": {"r²SCAN": 538.24, "HSE06": 538.39, "PBEsol": 538.2}, "shifts": [{"from": "the substrate's own line", "eV": {"r²SCAN": 0.27, "HSE06": 0.44, "PBEsol": 0.26}, "initial-state_part_in_r²SCAN_eV": 1.05, "final-state_part_in_r²SCAN_eV": -0.78}, {"from": "free WOF4's O bonded to W", "eV": {"r²SCAN": -1.44, "HSE06": -1.42, "PBEsol": -1.48}, "initial-state_part_in_r²SCAN_eV": -0.61, "final-state_part_in_r²SCAN_eV": -0.83}], "in_r²SCAN": {"bader_charge_without_and_with_the_hole_e": [-0.77, -0.46], "species'_gain_of_bader_electrons_with_the_hole": 0.11, "correction_for_the_hole's_images_already_included_eV": 2.32}}, {"line": "O 1s", "atom": "O4", "which_is": "surface O bonded to H and Si, and to W of the species", "atoms_like_it_with_itself": 1, "bond_lengths_ang": {"H": [0.98], "Si": [1.66], "species W": [2.34]}, "hydrogen_bonds": ["donated to O, 2.16 Å from the H"], "height_over_the_clean_face's_outermost_heavy_atom_ang": 0.0, "binding_energy_eV": {"r²SCAN": 539.37, "HSE06": 539.4, "PBEsol": 539.25}, "shifts": [{"from": "the substrate's own line", "eV": {"r²SCAN": 1.39, "HSE06": 1.45, "PBEsol": 1.31}, "initial-state_part_in_r²SCAN_eV": 1.14, "final-state_part_in_r²SCAN_eV": 0.25}], "in_r²SCAN": {"bader_charge_without_and_with_the_hole_e": [-1.48, -0.89], "correction_for_the_hole's_images_already_included_eV": 2.09}}], "agreement_of_the_functionals": {"shifts_whose_sign_they_agree_on": 5, "shifts_whose_sign_they_disagree_on": 0, "their_mean_span": "0.09 eV, or 8% of the shifts' mean size"}, "clean_face's_top_atoms'_binding_energies_in_r²SCAN_eV": ["O bonded to H and Si, 0.3 Å deep: 538.52", "O bonded to 2 Si, 1.3 Å deep: 538.13", "O bonded to 2 Si, 1.9 Å deep: 538.04", "O bonded to 2 Si, 2.9 Å deep: 537.98"], "structure": {"about": "In Å, with z along the outward normal. The atoms with lines are numbered, and the rest of the species and the slab's nearest atoms follow.", "cell_ang": [[12.857, 0.0, 0.0], [-2.052, 12.692, 0.0], [0.0, 0.0, 22.0]], "atoms": ["W1 0.00 0.00 0.00", "F2 -1.08 1.21 -0.94", "O3 -0.41 0.39 1.58", "O4 0.58 -0.60 -2.19", "F 1.16 -1.42 0.27", "F -1.33 -1.28 -0.39", "F 1.42 1.15 -0.29", "H 0.64 -1.57 -2.27", "Si 0.77 0.22 -3.62", "H -2.60 -1.10 -1.77", "H -2.68 2.17 -1.71", "O 0.95 -0.92 -4.75", "O -0.57 1.05 -3.92", "O 2.03 1.21 -3.51", "O -3.06 -0.68 -2.51", "O -3.31 2.78 -2.10", "O 0.86 -3.70 -2.56", "H 1.72 -3.80 -2.13", "O 3.14 -2.09 -3.94", "Si 2.00 -2.11 -5.08"]}, "run_times": ["the ground state of a slab in VASP, in PBEsol and then r²SCAN and then HSE06, with its answer to a field (118 atoms): 1,566 s on 16 vCPUs (AMD EPYC).", "a core hole of a slab in VASP, in PBEsol and then r²SCAN and then HSE06, 4 runs (118 atoms): 825 to 1,051 s each on 16 vCPUs (AMD EPYC, Intel Xeon)."]}